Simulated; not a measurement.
{"formula": "CsRb2NpBr6", "space_group": "P2_1/c", "property": "electric field gradients and quadrupole couplings", "method": {"name": "r²SCAN+U (U = 1 eV on Np)", "program": "dft", "known_error": "In our tests on 74 crystals, none a known magnet or with a U, 83 quadrupole couplings lay typically 10% from the measured ones, but small ones can be far off, and in four salts with nearly degenerate d orbitals Fe's Mössbauer splittings were mostly 1.6 to 3 times too large."}, "notes": ["The gradients are for atoms at rest. Vzz is the tensor's principal value of largest size. A coupling is the size of eQVzz/h, for the isotope's tabulated quadrupole moment Q (Stone, IAEA, INDC(NDS)-0833, 2021). A site's number counts its element's sites in the structure's order.", "Spin–orbit coupling is left out, which can move the gradients at and beside Np. In our tests it moved some heavy elements' by next to nothing, and Bi's in Bi₂Se₃ by over half.", "The gradients are those of the magnetic state, whose order, uneven filling of the orbitals or slight distortion can give a site a gradient or an asymmetry that the structure's symmetry forbids. Where it makes a site's atoms differ, the largest is given. An NQR line leaves out the hyperfine field of that order, which would split it.", "The remaining notes are on the crystal's structure and ground state.", "The ground state's moments on neptunium are the spins alone, without the orbital moments that spin–orbit coupling brings. The real moments on neptunium, and their order, may be quite different, or they may vanish.", "r²SCAN+U can choose the wrong magnetic order, or give one to a crystal that really has none."], "caution": "Some of these results are doubtful; see the notes after them.", "values": {"sites": {"Cs": {"Vzz_1e21_V_per_m2": -3.94, "asymmetry": 0.74, "isotope": "133Cs", "quadrupole_coupling_size_MHz": 0.326, "highest_NQR_line_MHz": 0.066}, "Rb": {"Vzz_1e21_V_per_m2": 2.56, "asymmetry": 0.58, "isotope": "87Rb", "quadrupole_coupling_size_MHz": 8.27, "highest_NQR_line_MHz": 4.36}, "Np": {"Vzz_1e21_V_per_m2": null}, "Br1": {"Vzz_1e21_V_per_m2": 6.45, "asymmetry": 0.6, "Vzz_axis": "towards a neighbouring Np", "isotope": "79Br", "quadrupole_coupling_size_MHz": 48.1, "highest_NQR_line_MHz": 25.4}, "Br2": {"Vzz_1e21_V_per_m2": 5.69, "asymmetry": 0.53, "Vzz_axis": "towards a neighbouring Np", "isotope": "79Br", "quadrupole_coupling_size_MHz": 42.5, "highest_NQR_line_MHz": 22.2}, "Br3": {"Vzz_1e21_V_per_m2": 7.99, "asymmetry": 0.48, "Vzz_axis": "towards a neighbouring Np", "isotope": "79Br", "quadrupole_coupling_size_MHz": 59.6, "highest_NQR_line_MHz": 30.9}}}, "structure": {"cell": {"a": 8.17, "b": 9.014, "c": 14.645, "beta": 127.72}, "sites": [["Cs", "2a", 0, 0, 0], ["Rb", "4e", 0.2682, 0.0782, 0.736], ["Np", "2d", 0.5, 0, 0.5], ["Br", "4e", 0.1247, 0.0837, 0.2751], ["Br", "4e", 0.2649, 0.6678, 0.0531], ["Br", "4e", 0.4432, 0.2336, 0.0928]], "relaxed_in": "r²SCAN+U (U = 1 eV on Np)", "starting_structure": "a calculated one from the Alexandria database"}, "ground_state": {"method": "r²SCAN+U", "program": "dft", "energy_above_hull_meV_per_atom": 28, "magnetic_order": "ferromagnetic", "kind_of_order_is_decided_in_this_method": false}, "notes_on_the_results": {"notes": ["In 10²¹ V/m², Vzz comes out as −7.83 (asymmetry 0.83) at Np. That isn't given as a value, since the f shell may be partly filled, and this calculation can't be relied on for which of its orbitals are filled.", "By Löwdin's projections, Br1's p orbital along the axis of Vzz holds 1.77 electrons, and the two across it 1.88 each on average; Br2's p orbital along the axis of Vzz holds 1.77 electrons, and the two across it 1.87 each on average; Br3's p orbital along the axis of Vzz holds 1.77 electrons, and the two across it 1.88 each on average. These counts move charge from anions to cations, so they compare only between sites with like neighbours, and to about 0.03 electron. In our tests an imbalance of under 0.2 electron followed the gradient poorly.", "Where the asymmetry is near 1, Vzz's sign and axis say little.", "The remaining notes are on the crystal's structure and ground state.", "The magnetic order is undecided, since the lowest states are too close to rank with confidence. The spins lie 8.2 Å or more apart and hardly couple, so they would be paramagnetic at all but the lowest temperatures.", "The electrons with a U may settle in several states, and this is the lowest that a search found in this cell."]}, "run_times": {"this_property": ["r²SCAN+U single point with electric field gradients (20 atoms, 54 k-points, spin-polarised): 76 s on 16 vCPUs (Intel Xeon).", "r²SCAN+U single point (20 atoms, 54 k-points, spin-polarised): 95 s on 16 vCPUs (Intel Xeon).", "Together these used 46 vCPU-minutes."]}}